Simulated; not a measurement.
{"material": "Co₂Al₉ with Sn on 2 of 18 Al sites", "family": "alloyed compounds of solder joints and wire bonds", "design": {"compound": "Co2Al9", "pad_additive": "none", "pad_percent": 20, "solder_additive": "Sn", "solder_percent": 10}, "formula": "Co2Al8Sn", "started_from": "a structure of the plain compound from a list of calculated crystals, which a learned potential may have relaxed", "space_group_of_that_start": "P2_1/c", "method": "r²SCAN, at 0 K, with the cell and atoms relaxed and without spin–orbit coupling", "check_against_measurements": {"summary": "For plain compounds the change of volume passed its check against diffraction, where differences between two missed by 1.6 percentage points (root mean square, 106 crystals), or 2.1 for those of Fe and Co (19). So did an additive's effect on it in alloys without Fe or Co, missing by 0.8 in 10 series. The heat was compared with calorimetry on 52 crystals, and on 11 additions, whose effects it missed by 3.7 kJ for each mole of atoms, against a bar of 2.5, and the energy above rivals is unchecked.", "properties": {"change of volume": {"bar": "missed, with an error in an additive's effect of 1.01 percentage points in alloys with Fe or Co, the only ones that missed, against a bar of 1 and 1.7 for predicting no change", "least_change_taken_as_resolved": "2.2 percentage points"}, "heat of reaction": {"bar": "missed, with an error in a change of 11 kJ for each mole of atoms, against a bar of 8 and 27 for predicting no change", "least_change_taken_as_resolved": "11.1 kJ/mol of atoms"}}}, "warnings": "The compound is in the lowest of the ordered structures that were tried, which isn't always the one that is known, and it may form only when hot or under pressure. Most measured compounds of Cu, Ni, Fe and Co give out more heat than is calculated, so a positive heat needn't mean that one doesn't form. The rivals are the elements and a list of binary compounds, calculated in the same way, with no solid solutions or ternary compounds. Phonons aren't tested.", "volume_change_on_forming_from_the_solid_elements_percent": -4.27, "heat_of_formation_kJ_per_mole_of_atoms": -21.81, "energy_above_its_rivals_kJ_per_mole_of_atoms": 5.5, "rivals_lowest_mixture_by_shares_of_the_atoms": {"Sn": 0.091, "Co2Al5": 0.159, "Co2Al9": 0.75}, "largest_move_of_an_atom_on_relaxing_angstrom": 0.34, "largest_strain_of_the_cells_shape_percent": 1.4, "passes_the_test_of_stability": false, "test_of_stability": "On relaxing, no atom moves by over 0.6 Å and the cell's shape strains by at most 12%. The crystal also lies at most 5 kJ for each mole of atoms above its rivals, or, if the compound without additives already lies above its own rivals, at most 5 kJ more than that.", "volume_cubic_angstrom_per_atom": 15.326, "density_g_per_cm3": 4.456, "structure_before_relaxing": {"cell_angstrom": [[6.222, 0.0, 0.0], [0.0, 6.3146, 0.0], [-0.8007, 0.0, 8.5412]], "symbols": ["Al", "Al", "Al", "Al", "Al", "Al", "Al", "Al", "Al", "Al", "Al", "Al", "Al", "Al", "Al", "Sn", "Al", "Sn", "Co", "Co", "Co", "Co"], "fractional_positions": [[0.5, 0.0, 0.5], [0.5, 0.5, 0.0], [0.09443, 0.03189, 0.23173], [0.90557, 0.53189, 0.26827], [0.90557, 0.96811, 0.76827], [0.09443, 0.46811, 0.73173], [0.41231, 0.70724, 0.2731], [0.58769, 0.20724, 0.2269], [0.58769, 0.29276, 0.7269], [0.41231, 0.79276, 0.7731], [0.11076, 0.80706, 0.50372], [0.88924, 0.30706, 0.99628], [0.88924, 0.19294, 0.49628], [0.11076, 0.69294, 0.00372], [0.2842, 0.38647, 0.4563], [0.7158, 0.88647, 0.0437], [0.7158, 0.61353, 0.5437], [0.2842, 0.11353, 0.9563], [0.23549, 0.38025, 0.16592], [0.76451, 0.88025, 0.33408], [0.76451, 0.61975, 0.83408], [0.23549, 0.11975, 0.66592]]}, "structure_after_relaxing": {"cell_angstrom": [[6.257, 0.008, 0.0022], [0.0079, 6.2396, 0.0055], [-0.8023, 0.0062, 8.6359]], "symbols": ["Al", "Al", "Al", "Al", "Al", "Al", "Al", "Al", "Al", "Al", "Al", "Al", "Al", "Al", "Al", "Sn", "Al", "Sn", "Co", "Co", "Co", "Co"], "fractional_positions": [[0.5, 0.0, 0.5], [0.5, 0.5, 0.0], [0.10589, 0.04553, 0.2512], [0.92472, 0.54056, 0.27512], [0.89411, 0.95447, 0.7488], [0.07528, 0.45944, 0.72488], [0.41264, 0.71132, 0.27508], [0.59693, 0.24664, 0.25416], [0.58736, 0.28868, 0.72492], [0.40307, 0.75336, 0.74584], [0.10631, 0.80575, 0.50251], [0.88818, 0.32012, 1.00446], [0.89369, 0.19425, 0.49749], [0.11182, 0.67988, -0.00446], [0.2884, 0.39076, 0.46268], [0.71855, 0.90219, 0.04497], [0.7116, 0.60924, 0.53732], [0.28145, 0.09781, 0.95503], [0.2401, 0.38836, 0.1696], [0.76674, 0.88751, 0.34085], [0.7599, 0.61164, 0.8304], [0.23326, 0.11249, 0.65915]]}, "additives_sites": "One ordered arrangement, the lowest that the learned potential PET-MAD found on relaxing candidates. It also gave the starting volume.", "unused_percentage": "Where the design's additive is \"none\", nothing is added, and the percentage beside it has no effect.", "run_times": ["search of arrangements with the learned potential PET-MAD (22 atoms): 39 s on 16 vCPUs (AMD EPYC).", "r²SCAN relaxation of the cell (22 atoms): 411 s on 16 vCPUs (Intel Xeon).", "r²SCAN relaxation of the cell (22 atoms): 127 s on 60 vCPUs (AMD EPYC).", "r²SCAN bands in the DFT code (22 atoms): 24 s on 60 vCPUs (Intel Xeon)."]}